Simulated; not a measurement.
{"formula": "BaCoP2O7", "space_group": "P-1", "property": "effective masses", "method": {"name": "r²SCAN+U without spin–orbit coupling or phonons, as the bare bands' conductivity masses, averaged over each edge's carriers at 300 K", "program": "The DFT code and BoltzTraP2 26.3.1"}, "notes": ["A carrier's mass is the harmonic mean over directions.", "The distance to the next band is the least at one k-point, among the states within 0.1 eV of the edge.", "The moments are held in their order, which a real crystal may have lost at 300 K. Another order, even of nearly the same energy, can halve or double a heavy mass.", "Values are capped at 50 mₑ. A heavier mass is only rough, and the interpolation's noise can make it far too light.", "These masses can depend strongly on the U, and with the same U two codes differed by a quarter in one of our tests. Real carriers in such a crystal may hop as small polarons, which are left out.", "The remaining notes are on the crystal's structure and ground state.", "In our tests on oxides, the gap in r²SCAN with a U missed measured ones by 0.5 eV on average, and was about as often too wide as too narrow.", "r²SCAN+U can choose the wrong magnetic order, or give one to a crystal that really has none."], "caution": "Some of these results are doubtful; see the notes after them.", "values": {"electron_mass_mₑ": "over 50", "electron_masses_by_direction_mₑ": {"at 38° from c": "over 50", "at 5° from b": "over 50", "at 37° from the normal to the bc plane": "over 50"}, "electron_density_of_states_mass_mₑ": 24, "effective_density_of_conduction_states_at_300_K_per_cm3": 3e+21, "distance_to_the_next_conduction_band_of_its_spin_eV": 0.06, "hole_mass_mₑ": "over 50", "hole_masses_by_direction_mₑ": {"at 30° from a": 24, "at 27° from the normal to the ab plane": "over 50", "at 9° from b": "over 50"}, "hole_density_of_states_mass_mₑ": 14, "effective_density_of_valence_states_at_300_K_per_cm3": 1.3e+21, "distance_to_the_next_valence_band_of_its_spin_eV": 0.06}, "structure": {"cell": {"a": 5.338, "b": 7.331, "c": 7.596, "alpha": 102.74, "beta": 91.92, "gamma": 94.05}, "sites": [["Ba", "2i", 0.2033, 0.2762, 0.4316], ["Co", "2i", 0.1973, 0.1158, 0.8959], ["P", "2i", 0.2913, 0.6885, 0.9007], ["P", "2i", 0.2998, 0.7683, 0.2869], ["O", "2i", 0.0727, 0.8867, 0.2997], ["O", "2i", 0.105, 0.8439, 0.9105], ["O", "2i", 0.212, 0.5201, 0.7553], ["O", "2i", 0.2729, 0.6263, 0.0911], ["O", "2i", 0.296, 0.6511, 0.4271], ["O", "2i", 0.4394, 0.2278, 0.106], ["O", "2i", 0.4528, 0.1115, 0.7031]], "relaxed_in": "r²SCAN+U (U = 2.3 eV on Co)", "starting_structure": "a measured one from the Crystallography Open Database"}, "ground_state": {"method": "r²SCAN+U", "program": "dft", "energy_above_hull_meV_per_atom": 0, "magnetic_order": "antiferromagnetic"}, "notes_on_the_results": {"notes": ["Electrons: 1200 mₑ at 38° from c, 2600 at 5° from b and 5400 at 37° from the normal to the bc plane, with a harmonic mean of 2100. Their density-of-states mass, with all bands and valleys, is 24.3 mₑ. At the edge's own wavevector, the next band of its spin lies 0.08 eV higher. Among the states within 0.1 eV of the edge, that vertical distance falls to about 0.06 eV.", "Holes: 23.8 mₑ at 30° from a, 89 at 27° from the normal to the ab plane and 160 at 9° from b, with a harmonic mean of 51. Their density-of-states mass, with all bands and valleys, is 14.2 mₑ. At the edge's own wavevector, the next band of its spin lies 0.11 eV lower. Among the states within 0.1 eV of the edge, that vertical distance falls to about 0.06 eV.", "The magnetic cell is twice as large as the crystal's primitive cell. That folds the bands, so the next band can be the same one, brought from another wavevector."], "on_the_method": {"known_error": "We have no test on magnets or on bands as narrow as its electrons' and holes', whose masses depend strongly on the functional and the U, and whose real carriers often hop as small polarons."}}, "run_times": {"this_property": ["r²SCAN+U single point with band energies, 6 runs (44 atoms, 80 k-points, spin-polarised): from 3.5 min to 6.0 min (both of those: bands at 160 k-points) on 16 vCPUs, summing to 26 min.", "BoltzTraP2, band interpolation and Boltzmann transport (44 atoms, 18 bands, 61 irreducible k-points): 7 s on 4 vCPUs (AMD EPYC).", "Together these used 7.1 vCPU-hours."]}}